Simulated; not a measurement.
{"material": "amorphous SiO₂/largely crystalline HfO₂ with an oxide layer of 50% Ra and 50% Yb", "family": "dipole layers between amorphous silica and largely crystalline hafnia", "design": {"dopant": "Yb", "codopant": "Ra", "share": 50}, "added_cations_1e14_per_cm2": {"Ra": 3.63, "Yb": 3.63}, "method": "Learned potentials made this structure. NEP89 quenched the two films, and PET-MAD relaxed them, and then, with every mass set to 25 u, melted the middle of the stack at 5000 K, held it at 3200 K for 4.5 ps, cooled it to 1400 K in 9 ps and then to 100 K, and relaxed it. r²SCAN in VASP at 420 eV (PAW, Γ point, dipole correction) then relaxed it for up to 12 steps, towards 0.12 eV/Å. Atoms tagged 0 stayed where the potentials put them, and those tagged 2 moved as one body. A threshold shift is the vacuum step of a blank, which is the same stack with a layer of HfO₂, less this stack's. The learned potential is poor for open 4f shells, so it melted Lu in place of Yb, and only the DFT relaxation tells the two apart. There Yb is trivalent, with its 4f electrons held in the core, so their levels are left out of the gap. Our DFT code has no PAW file of Eu, Gd or Yb with 4f in the core, so VASP calculated these cells. The undoped ones are our DFT code's.", "check_against_measurements": "This method missed its check: for six elements, differences between mean shifts were 0.32 V off, where 0.25 was allowed and predicting no change gives 0.44. That supports a large change's direction, and not its size. The other quantities are unchecked. No measured shift was compared for Ra. No measured shift was compared for Yb.", "limits": "There is no silicon channel, gate metal or fixed charge, and the layer was put at the interface by hand. The potentials have no explicit long-range electrostatics. PET-MAD's energies favour large dipoles more than r²SCAN's do, so it probably exaggerates differences between layers. The slab's free faces can set its gap. The melt's height is fixed by an assumed volume for each oxide, which the added thickness mostly repeats.", "note": "This is one small glass. Its step scatters from glass to glass by 0.6 to 1.2 V, depending on the layer, so only the mean of many is a prediction. A state's shares are of its weight inside VASP's PAW spheres, and another division would give other shares.", "zero_of_the_shifts": "The blank only adds HfO₂ to HfO₂, which should shift nothing, yet its vacuum step lies 0.26 ± 0.05 V from that of the stack with no layer, for an unknown cause. So the zero of these shifts is unsure by about that much, and those from the blank were mostly more negative than the measured ones.", "threshold_shift_of_all_cells_V": {"mean": -0.791, "standard_error": 0.085, "cells": 128, "mean_from_the_stack_with_no_layer": -0.526}, "r2SCAN": {"vacuum_step_hafnia_less_silica_eV": 1.173, "slab_gap_eV": 2.556, "highest_filled_state_shares": {"O": 0.95, "Si": 0.0, "Hf": 0.05, "Ra": 0.0, "Yb": 0.0}, "lowest_empty_state_shares": {"O": 0.66, "Si": 0.3, "Hf": 0.01, "Ra": 0.03, "Yb": 0.01}, "threshold_shift_V": -2.468, "largest_force_left_eV_per_angstrom": 0.957, "dopants": {"Ra": {"effective_coordination_number": 5.43, "oxygen_bond_angstrom": 2.753, "share_of_its_oxygens_on_Si": 0.41, "share_of_its_oxygens_on_Hf": 0.65}, "Yb": {"effective_coordination_number": 4.78, "oxygen_bond_angstrom": 2.156, "share_of_its_oxygens_on_Si": 0.22, "share_of_its_oxygens_on_Hf": 0.78}}, "Si_O_Si_bridges": 45, "oxygens_on_one_Si": 6, "O_O_bonds": 0}, "structure_from_the_learned_potentials": {"cell_angstrom": [10.5, 10.5, 30.0], "elements": "O O Si O O O O Si O O O Si O O O Si O Si Si O O O O O O O Si O Si Si O O O Si O O Si O Si O Si O O O O Si O O Si O Si O O O O Si O O Si O O Si Si O O Si Si O Si Si O O O O Hf O O O O O O O O O Hf Hf O Hf Hf O O Hf O Hf O O O Hf O Hf Hf O O O O O O Hf Hf O O O Hf Hf O O Hf O Hf O O Hf O O O Hf O O O O Hf Hf O Hf O O O Hf O O O O Hf Hf Ra O O Yb O O Ra O Ra Yb Yb O O Yb Ra O O O", "tags": "100010011000011001001011001001101010111110011001111100111000010011110011221211122212221211122112112121212221221112121211222212211112221121112121111111111111111111", "positions_angstrom": [[6.236, 8.889, 10.096], [10.329, 9.98, 5.65], [3.38, 1.358, 6.354], [6.757, 5.049, 8.547], [0.875, 9.446, 10.11], [6.169, 8.656, 5.85], [4.841, 9.188, 8.033], [3.361, 6.491, 11.064], [5.934, 4.544, 11.07], [3.032, 5.545, 5.425], [8.821, 7.913, 5.726], [7.364, 7.682, 6.394], [7.902, 3.769, 6.578], [8.036, 7.172, 10.585], [2.77, 2.406, 10.381], [0.332, 0.782, 6.469], [10.494, 8.426, 7.759], [3.978, 2.187, 9.361], [10.331, 9.633, 8.848], [9.469, 2.91, 8.574], [8.895, 4.748, 10.786], [4.723, 3.605, 9.174], [4.06, 1.472, 13.435], [5.087, 1.202, 10.147], [10.488, 4.592, 6.87], [1.016, 7.548, 5.46], [9.995, 3.889, 9.895], [3.54, 8.05, 6.088], [9.413, 3.357, 7.014], [3.671, 3.052, 13.829], [2.664, 5.052, 10.813], [0.295, 0.471, 8.072], [0.472, 3.237, 11.043], [10.304, 8.426, 6.128], [2.468, 3.458, 12.81], [1.853, 0.997, 6.033], [2.173, 9.215, 11.059], [9.327, 6.721, 12.88], [3.025, 0.167, 13.732], [5.936, 7.278, 14.586], [2.065, 3.578, 11.261], [9.912, 2.078, 6.146], [6.963, 6.157, 6.09], [7.143, 2.713, 9.698], [0.582, 4.921, 9.265], [3.625, 4.202, 6.191], [1.872, 6.428, 7.591], [3.591, 9.526, 10.296], [7.685, 8.324, 9.507], [4.228, 7.084, 9.78], [6.181, 4.042, 9.609], [2.196, 10.171, 12.362], [3.558, 1.579, 7.96], [3.666, 2.724, 5.502], [5.052, 3.984, 13.435], [4.698, 8.636, 9.522], [1.984, 0.65, 14.81], [4.324, 0.111, 5.886], [2.386, 6.914, 6.107], [5.187, 4.408, 6.559], [7.48, 7.823, 7.993], [8.473, 6.065, 11.716], [4.714, 9.126, 6.431], [2.556, 3.998, 7.415], [2.276, 7.629, 11.48], [5.594, 5.19, 12.492], [6.596, 1.492, 10.554], [6.242, 0.242, 15.534], [6.7, 4.818, 6.936], [1.29, 4.928, 7.827], [7.138, 5.692, 12.761], [8.804, 9.527, 9.474], [6.424, 5.664, 24.51], [1.173, 8.418, 22.75], [2.363, 7.4, 18.187], [1.165, 5.69, 22.559], [9.658, 1.545, 20.086], [6.562, 1.736, 20.598], [6.359, 4.353, 20.895], [4.677, 8.42, 22.738], [4.676, 0.445, 22.553], [6.424, 0.414, 24.506], [8.395, 8.666, 15.573], [2.921, 5.665, 24.504], [9.926, 9.538, 23.047], [8.172, 1.701, 24.143], [2.94, 8.852, 16.885], [8.172, 6.95, 24.14], [9.74, 1.712, 18.081], [1.483, 8.586, 19.51], [5.582, 3.012, 17.022], [4.673, 1.703, 24.137], [4.672, 3.168, 22.748], [4.716, 0.74, 20.489], [4.92, 10.154, 18.845], [9.923, 8.103, 24.575], [0.446, 7.252, 17.343], [8.033, 0.414, 20.375], [6.421, 8.105, 24.562], [5.934, 8.45, 19.257], [4.673, 6.955, 24.132], [6.045, 8.371, 17.201], [6.421, 2.855, 24.571], [4.391, 2.305, 19.339], [1.169, 3.166, 22.747], [9.92, 5.661, 24.51], [8.179, 8.415, 22.75], [1.109, 0.168, 20.323], [9.918, 4.285, 23.04], [9.92, 2.853, 24.568], [6.334, 9.666, 20.922], [10.027, 4.47, 20.816], [8.137, 5.387, 20.411], [2.92, 4.286, 23.04], [0.345, 0.033, 18.251], [2.927, 8.104, 24.561], [4.598, 8.04, 15.861], [9.927, 0.412, 24.519], [6.285, 3.085, 18.965], [0.188, 3.47, 17.98], [2.921, 2.854, 24.567], [2.926, 9.537, 23.036], [8.179, 0.439, 22.562], [4.674, 5.69, 22.555], [9.07, 6.601, 19.178], [1.172, 1.701, 24.139], [2.928, 0.413, 24.504], [7.673, 1.423, 18.29], [6.548, 6.831, 20.326], [8.041, 4.204, 18.754], [4.722, 5.68, 20.426], [6.423, 4.286, 23.042], [8.17, 3.161, 22.747], [1.17, 6.952, 24.139], [5.16, 4.86, 18.704], [3.004, 4.52, 20.904], [8.171, 5.689, 22.558], [1.312, 3.926, 19.914], [7.911, 9.386, 18.815], [1.722, 2.009, 19.74], [1.169, 0.443, 22.558], [9.099, 0.824, 16.269], [6.43, 9.538, 23.036], [7.549, 10.053, 16.78], [7.252, 2.764, 15.232], [3.923, 9.387, 14.227], [3.696, 6.423, 16.487], [3.815, 4.477, 17.16], [4.472, 6.337, 12.267], [8.551, 5.184, 15.853], [0.472, 9.217, 15.401], [7.375, 0.936, 11.736], [3.484, 1.014, 17.142], [7.994, 6.758, 14.708], [9.941, 8.45, 18.984], [2.969, 10.21, 20.916], [3.353, 3.342, 15.341], [9.698, 5.331, 17.576], [6.332, 9.456, 13.131], [2.135, 5.242, 18.497], [4.125, 7.366, 19.413], [9.834, 9.614, 20.877]]}, "structure_after_r2SCAN": {"cell_angstrom": [10.5, 10.5, 30.0], "elements": "O O Si O O O O Si O O O Si O O O Si O Si Si O O O O O O O Si O Si Si O O O Si O O Si O Si O Si O O O O Si O O Si O Si O O O O Si O O Si O O Si Si O O Si Si O Si Si O O O O Hf O O O O O O O O O Hf Hf O Hf Hf O O Hf O Hf O O O Hf O Hf Hf O O O O O O Hf Hf O O O Hf Hf O O Hf O Hf O O Hf O O O Hf O O O O Hf Hf O Hf O O O Hf O O O O Hf Hf Ra O O Yb O O Ra O Ra Yb Yb O O Yb Ra O O O", "tags": "100010011000011001001011001001101010111110011001111100111000010011110011221211122212221211122112112121212221221112121211222212211112221121112121111111111111111111", "positions_angstrom": [[6.227, 8.841, 10.102], [10.329, 9.98, 5.65], [3.38, 1.358, 6.354], [6.757, 5.049, 8.547], [0.841, 9.445, 10.093], [6.169, 8.656, 5.85], [4.841, 9.188, 8.033], [3.349, 6.391, 11.059], [5.66, 5.112, 10.997], [3.032, 5.545, 5.425], [8.821, 7.913, 5.726], [7.364, 7.682, 6.394], [7.902, 3.769, 6.578], [8.124, 7.217, 10.604], [2.699, 2.35, 10.282], [0.332, 0.782, 6.469], [10.494, 8.426, 7.759], [3.986, 2.188, 9.366], [10.331, 9.633, 8.848], [9.469, 2.91, 8.574], [8.953, 4.793, 10.663], [4.723, 3.605, 9.174], [4.124, 1.18, 13.221], [5.096, 1.239, 10.17], [10.488, 4.592, 6.87], [1.016, 7.548, 5.46], [10.023, 3.861, 9.886], [3.54, 8.05, 6.088], [9.413, 3.357, 7.014], [3.798, 2.773, 13.65], [2.655, 4.944, 10.813], [0.295, 0.471, 8.072], [0.444, 3.182, 11.048], [10.304, 8.426, 6.128], [2.492, 3.23, 12.771], [1.853, 0.997, 6.033], [2.148, 9.096, 10.985], [9.415, 6.625, 12.865], [3.154, -0.158, 13.629], [5.805, 6.248, 14.237], [2.052, 3.483, 11.256], [9.912, 2.078, 6.146], [6.963, 6.157, 6.09], [7.042, 2.962, 10.197], [0.629, 4.87, 9.258], [3.625, 4.202, 6.191], [1.872, 6.428, 7.591], [3.547, 9.478, 10.218], [7.688, 8.322, 9.517], [4.241, 7.033, 9.782], [6.071, 4.25, 9.748], [2.181, 9.942, 12.337], [3.558, 1.579, 7.96], [3.666, 2.724, 5.502], [5.105, 3.754, 13.191], [4.695, 8.586, 9.523], [2.151, 0.262, 14.767], [4.324, 0.111, 5.886], [2.386, 6.914, 6.107], [5.187, 4.408, 6.559], [7.48, 7.823, 7.993], [8.546, 6.023, 11.676], [4.714, 9.126, 6.431], [2.556, 3.998, 7.415], [2.169, 7.498, 11.258], [5.556, 5.36, 12.749], [6.444, 1.674, 10.892], [6.288, -0.14, 15.444], [6.7, 4.818, 6.936], [1.29, 4.928, 7.827], [7.299, 5.439, 12.636], [8.784, 9.549, 9.418], [6.53, 4.947, 24.271], [1.28, 7.701, 22.51], [2.443, 6.757, 17.959], [1.272, 4.974, 22.319], [9.71, 0.859, 19.919], [6.647, 1.024, 20.409], [6.479, 3.674, 20.68], [4.784, 7.703, 22.498], [4.782, -0.272, 22.313], [6.53, -0.303, 24.266], [8.313, 8.262, 15.268], [3.028, 4.949, 24.264], [10.033, 8.821, 22.808], [8.278, 0.984, 23.903], [3.034, 8.19, 16.602], [8.279, 6.233, 23.9], [9.813, 1.101, 17.949], [1.588, 7.942, 19.265], [5.731, 2.447, 16.862], [4.78, 0.986, 23.897], [4.779, 2.452, 22.508], [4.827, 0.022, 20.256], [5.113, 9.473, 18.593], [10.03, 7.386, 24.335], [0.552, 6.69, 17.093], [8.11, -0.295, 20.175], [6.528, 7.389, 24.322], [6.055, 7.749, 18.96], [4.78, 6.238, 23.892], [6.052, 7.71, 16.822], [6.528, 2.138, 24.332], [4.5, 1.605, 19.134], [1.276, 2.449, 22.507], [10.027, 4.944, 24.271], [8.286, 7.698, 22.51], [1.214, -0.53, 20.115], [10.025, 3.568, 22.8], [10.026, 2.136, 24.328], [6.438, 8.919, 20.676], [10.113, 3.75, 20.622], [8.262, 4.682, 20.176], [3.026, 3.569, 22.8], [0.37, -0.6, 18.052], [3.033, 7.388, 24.321], [4.556, 7.396, 15.599], [10.033, -0.304, 24.279], [6.376, 2.424, 18.792], [0.31, 2.819, 17.838], [3.027, 2.138, 24.327], [3.033, 8.821, 22.796], [8.285, -0.278, 22.322], [4.781, 4.973, 22.315], [9.28, 5.909, 19.016], [1.278, 0.985, 23.899], [3.034, -0.303, 24.264], [7.749, 0.689, 18.153], [6.681, 6.138, 20.028], [8.181, 3.485, 18.532], [4.846, 5.051, 20.234], [6.53, 3.57, 22.802], [8.276, 2.445, 22.508], [1.277, 6.235, 23.899], [5.272, 4.198, 18.558], [3.123, 3.855, 20.664], [8.277, 4.972, 22.318], [1.405, 3.263, 19.761], [7.994, 8.644, 18.533], [1.773, 1.349, 19.603], [1.275, -0.274, 22.318], [9.147, 0.337, 16.093], [6.536, 8.821, 22.797], [7.584, 9.618, 16.64], [7.418, 2.385, 15.015], [4.087, 9.034, 14.022], [3.789, 5.78, 16.324], [3.911, 3.834, 17.07], [4.223, 6.35, 12.428], [8.799, 4.7, 15.67], [0.516, 8.839, 15.262], [7.17, 0.969, 12.04], [3.803, 0.413, 16.843], [8.059, 6.25, 14.647], [10.049, 7.801, 18.769], [3.076, 9.518, 20.677], [3.523, 2.919, 15.186], [9.972, 4.772, 17.386], [6.61, 9.162, 13.169], [2.126, 4.654, 18.291], [4.235, 6.703, 19.172], [9.931, 8.921, 20.647]]}, "run_times": ["melt and quench of 2 cells with the learned potential PET-MAD, 64 runs (162 atoms): 2,057 to 6,083 s each on 4 vCPUs (AMD EPYC, Intel Xeon).", "r²SCAN relaxation in VASP, 128 runs (162 atoms): 1,213 to 7,098 s each on 16 vCPUs (AMD EPYC, Intel Xeon).", "HSE06 single point in VASP, 4 runs (162 atoms): 1,849 to 2,240 s each on 16 vCPUs (AMD EPYC, Intel Xeon)."]}